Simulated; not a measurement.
{"step": "RhCl(CO)2* + Si* → Rh(CO)2* + SiCl*", "face": "MnP-type RhSi(011)", "about": "Part of a network of reactions for the thermal atomic layer deposition of RhSi on itself. The slab was cut from the crystal at rev-vdW-DF2's lattice (a = 5.570, b = 3.107, c = 6.393 Å), and is 7.0 Å thick, with its lowest 50% of atoms held and Si outermost. In rev-vdW-DF2 it had the lowest surface energy of 38 endings of 9 low-index faces that aren't polar, each in its smallest cell, at chemical potentials midway between those of the film's equilibria with its two neighbouring solids. In rev-vdW-DF2's tests of this slab with Cl, CO and an adatom, a finer k-mesh than the energies' moved an energy of adsorption by up to 0.02 eV (1.2%), and more held layers by 0.05 eV (3.8%), where the percentages are of those energies' mean size. The film is taken to be this form of the crystal, though it may grow in another, or be amorphous.", "method": "Plane-wave PAW DFT in our DFT code. rev-vdW-DF2 made the structures and vibrations, from starts that learned potentials proposed, and r²SCAN+rVV10, optB88-vdW and RPBE are single points on those structures. optB88-vdW is close kin to rev-vdW-DF2, so their agreement shows little, and RPBE has no dispersion, so it binds large fragments too weakly. A star marks what is adsorbed. Each fragment is alone in its cell on a clean face, where a film that grows is crowded and rough. Energies are electronic, with no zero-point energy unless they say so. The slab is Rh48Si48, with its lowest 48 atoms held, in a cell of 1.58 nm² by 25 Å, with a dipole correction. Its k-mesh is 2×2 shifted for structures and 2×2 shifted for energies, which are extrapolated from a Gaussian smearing of 0.2 eV. Each energy had a search for lower electronic states. rev-vdW-DF2's also tested for a magnet, and the other methods have spin only where it found one. Wavenumbers are with the slab held still, so by the reduced mass the stretch of a bond to one of its atoms is too low, by up to about half where that atom is much the lighter. Reactants and products are each at their lowest found, and apart, from runs that aren't among those timed here. For a metal complex that any cycle doses, a whole silane, H2, O2, O3 and N2O, that is only among the forms in which it lands from the gas. Atoms count as bonded within 1.22 times the sum of their covalent radii plus 0.1 Å, and hollows of different stacking aren't told apart.", "search": "The learned potential PET-MAD began 18 scans and 40 guesses with the bonds half made, and refined the lowest, which it also tried at 24 other places. Another learned potential climbed from 32 copies of the lowest tops. DFT tried 3 of the lowest paths, and a lower one may exist. Moves between sites and conformers are taken to be faster than the step. One calculator jumped between all these structures, which is the likely cause of any warning on its trajectory's energy.", "known_errors": ["Against 15 barriers of small molecules on Ru, Rh, Ir and NiAl, derived from measurements (three are those of functionals that match molecular beams, one of them RPBE), the mean absolute error was 0.41 eV (46% of the mean size) in rev-vdW-DF2, 0.50 (55%) in r²SCAN+rVV10, 0.35 (39%) in optB88-vdW and 0.16 (18%) in RPBE. On average rev-vdW-DF2 put the 7 from the gas 0.56 eV (77%) too low, the 5 splittings on the surface 0.29 eV (31%) too low and the 3 recombinations 0.28 eV (22%) too high. In rev-vdW-DF2, 29 differences between them of over 0.2 eV (0.87 on average) were 58% off, and 86% had the right sign. So rev-vdW-DF2 missed our pass mark (0.2 eV and 25%, with differences under 50% off and 85% right in sign). RPBE met it. Trends between faces are barely tested. No measured case had a halogen, a precursor or a large ligand, or was on Mo or a silicide.", "In all 26 whole reactions that were checked against tabulated enthalpies (of metal halides, carbonyls and RuO₄), all four methods put the way from the gaseous precursor to the film too far uphill, by a mean 1.6 to 1.9 eV a molecule (47% to 57% of the mean size). Their spread doesn't show this error, and how it's shared among the steps is unknown.", "A random 162 steps were searched again on PET-MAD alone, about three times as hard and from another seed. In rev-vdW-DF2 its top was over 0.1 eV lower (about 14% of a typical barrier) in 24, and that much higher in 11. Only 10 of the lower ones were converged saddles that lead to the products, and those were at most 0.5 eV lower.", "As a test of the program alone, VASP made r²SCAN+rVV10 single points on the same structures for 1099 steps of smaller fragments without spin. Its barriers differed from our DFT code's by a mean 0.004 eV (0.6% of their mean size), and by at most 0.03."], "outcome": "The top is a saddle that was converged on DFT's forces, with a negative curvature along its mode. DFT relaxations from its two sides gave the structures before and after it. Those could stop at 0.05 eV/Å, so either may be a shelf and no true minimum.", "top_above_the_reactants_eV": {"rev-vdW-DF2": 0.82, "r²SCAN+rVV10": 0.92, "optB88-vdW": 0.73, "RPBE": 0.52, "range": "0.40 eV, 54% of their mean size (0.19 eV without RPBE)"}, "reaction_energy_eV": {"rev-vdW-DF2": -0.29, "r²SCAN+rVV10": -0.3, "optB88-vdW": -0.32, "RPBE": -0.67, "range": "0.38 eV, 96% of their mean size (0.03 eV without RPBE)", "signs": "agree"}, "rates": {"about": "By transition-state theory, at kT/h over the highest in free energy of the top and the two sides, with no tunnelling, diffusion or count of equivalent paths. Where two fragments meet, a constant is per site, and is to be multiplied by both coverages. The adsorbate's atoms vibrate harmonically on a rigid slab, with imaginary modes and those under 50 cm⁻¹ raised to that, which understates the entropy of what is loosely bound.", "°C": [200, 300, 400], "forward": {"rev-vdW-DF2_zero_point_change_to_the_top_eV": -0.01, "rev-vdW-DF2_prefactor_over_the_top_at_300_°C_per_s": "5.0e+13", "log10_rate_constant_per_s": {"rev-vdW-DF2": [5.1, 6.6, 7.7], "r²SCAN+rVV10": [4.0, 5.7, 6.9], "optB88-vdW": [6.0, 7.4, 8.4], "RPBE": [8.2, 9.2, 9.9], "range": [4.2, 3.5, 3.0], "range_without_RPBE": [2.0, 1.7, 1.5]}}, "backward": {"rev-vdW-DF2_zero_point_change_to_the_top_eV": -0.02, "rev-vdW-DF2_prefactor_over_the_top_at_300_°C_per_s": "3.1e+12", "log10_rate_constant_per_s": {"rev-vdW-DF2": [1.0, 3.0, 4.4], "r²SCAN+rVV10": [-0.3, 2.0, 3.6], "optB88-vdW": [1.5, 3.5, 4.8], "RPBE": [0.1, 2.3, 3.8], "range": [1.8, 1.5, 1.2], "range_without_RPBE": [1.8, 1.5, 1.2]}}}, "in_rev-vdW-DF2": {"apart": {"RhCl(CO)2*": "Rh to 4 Rh and 2 Si; C to 1 Rh (×2); Cl to 1 Si", "Si*": "Si to 4 Rh and 2 Si", "Rh(CO)2*": "Rh to 4 Rh and 2 Si", "SiCl*": "Si to 3 Rh and 2 Si"}, "along_the_path": {"before": {"eV_against_the_top_on_the_structures_mesh": -0.66, "parting_Rh1–Cl6_Å": 2.66, "forming_Cl6–Si7_Å": 5.12, "bonded": "Rh to 2 Rh and 2 Si; Cl to 1 Si; Si to 4 Rh and 2 Si"}, "top": {"eV_against_the_top_on_the_structures_mesh": 0.0, "parting_Rh1–Cl6_Å": 2.68, "forming_Cl6–Si7_Å": 2.63, "bonded": "Rh to 2 Rh and 2 Si; Cl to 1 Si; Si to 2 Rh and 1 Si"}, "after": {"eV_against_the_top_on_the_structures_mesh": -0.57, "parting_Rh1–Cl6_Å": 4.39, "forming_Cl6–Si7_Å": 2.08, "bonded": "Rh to 2 Rh and 2 Si; Si to 2 Rh and 2 Si"}}, "at_the_top": {"bonds_to_the_slab_Å": {"Rh1–Si(s)": [2.32, 2.52], "Rh1–Rh(s)": [2.75, 2.9], "Cl6–Si(s)": [2.53], "Si7–Si(s)": [2.4], "Si7–Rh(s)": [2.41, 2.5]}, "own_bonds_Å": {"Rh1–C2": 1.91, "C2–O3": 1.15, "Rh1–C4": 1.92, "C4–O5": 1.15, "Rh1–Cl6": 2.68, "Cl6–Si7": 2.63}, "bader_charge_e": -0.3, "bader_charges_e": {"Rh1": -0.01, "C2": 0.98, "O3": -1.11, "C4": 0.99, "O5": -1.1, "Cl6": -0.56, "Si7": 0.52}, "work_function_eV": {"clean": 4.84, "with_it": 5.08}, "d_band_centre_of_the_bonded_atoms_when_clean_eV": -2.06, "largest_move_of_a_slab_atom_Å": 0.25, "wavenumbers_cm-1": "78i 26 47 49 61 88 108 121 138 168 186 240 282 323 357 403 419 426 443 1994 2028", "structure_Å": "Rh1 0.00 0.00 1.70; C2 1.57 -0.41 2.71; O3 2.57 -0.56 3.26; C4 -0.93 1.39 2.64; O5 -1.48 2.21 3.22; Cl6 -1.71 -1.91 2.48; Si7 -3.95 -2.49 1.22; Rh(s) 1.30 -0.68 -0.81; Rh(s) -1.33 0.29 -0.69; Si(s) -0.69 -1.88 0.17; Si(s) 0.73 1.51 0.09; Rh(s) -2.87 -2.23 -0.93; Rh(s) -5.43 -1.21 -0.32; Si(s) -3.13 -4.52 0.23"}}, "run_times": ["a search for a fragment's poses with the learned potential PET-MAD (102 atoms): 1,365 s on 16 vCPUs (AMD EPYC).", "a search for a step's saddles with the learned potential PET-MAD (103 atoms): 1,561 s on 16 vCPUs (AMD EPYC).", "rev-vdW-DF2 search for a saddle and its ends in our DFT code, with the learned potential PET-MAD choosing the steps, 2 runs (103 atoms): 607 to 1,399 s each on 16 vCPUs (AMD EPYC).", "rev-vdW-DF2 relaxation of a slab in our DFT code (96 atoms): 34 s on 16 vCPUs (AMD EPYC).", "rev-vdW-DF2 single point on a slab in our DFT code, with a search for lower electronic states, 3 runs (96 to 103 atoms): 30 to 267 s each on 16 vCPUs (AMD EPYC).", "r²SCAN+rVV10 single point on a slab in our DFT code, with a search for lower electronic states, 2 runs (96 to 103 atoms): 138 to 726 s each on 16 vCPUs (AMD EPYC, Intel Xeon).", "optB88-vdW single point on a slab in our DFT code, with a search for lower electronic states, 2 runs (96 to 103 atoms): 26 to 41 s each on 16 vCPUs (AMD EPYC).", "RPBE single point on a slab in our DFT code, with a search for lower electronic states, 2 runs (96 to 103 atoms): 19 to 34 s each on 16 vCPUs (AMD EPYC).", "searches for saddles and their ends with a learned potential, and not DFT (103 atoms): 39 s on one shared H100.", "rev-vdW-DF2 force constants of an adsorbate by finite differences in our DFT code, 2 runs (103 atoms): 518 to 583 s each on 16 vCPUs (AMD EPYC)."]}